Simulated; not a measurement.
{"step": "Si• + NH₃ → Si–NH₂ + H", "site": "a dangling bond on Si, backed by two Si and one Ge (a model of the Pb1 centre)", "place": "1.0 Å into the Si₀.₅Ge₀.₅ from interface 1, strained Si₀.₅Ge₀.₅(001) under SiO₂", "stack": "SiO₂ on strained Si₀.₅Ge₀.₅(001)", "series": ["a molecule that passivates one dangling bond and frees an H atom (at H109, a dangling bond on Si, backed by two Si and one Ge (a model of the Pb1 centre)) in a stack of SiO₂ on strained Si₀.₅Ge₀.₅(001), by the molecule", "the step X• + NH₃ → X–NH₂ + H (X is the site's own atom), at the dangling bonds in a stack of SiO₂ on strained Si₀.₅Ge₀.₅(001)", "X• + NH₃ → X–NH₂ + H (X is the site's own atom), at the dangling bond that H109 leaves in a stack of SiO₂ on Si(001) (model 3), and in stacks of the same bonding, by the channel's share of Ge"], "model": "The clean cell has 208 atoms and is 10.9 × 10.9 Å in the plane. It repeats 18 Å of Si₀.₅Ge₀.₅ and 12 Å of amorphous SiO₂, with no vacuum. In the plane the Si₀.₅Ge₀.₅ has r²SCAN's lattice constant of Si (a = 5.444 Å). The alloy is ordered, but its atoms that bond to the film's anions are all Si, and so are those that bear H. Its band edges are those of a 16-atom cell, which in r²SCAN lay within 0.06 eV (about 10% of the gap) of the mean of six random 64-atom ones. The film is one small, fully bonded network of about 2.2 g/cm³, which stands in for the glass. The channel's atoms with one, two and three bonds to O number 2, 5 and 2 at interface 1, and 2, 5 and 0 at interface 2. The cell has the bonds of a model of SiO₂ on Si(001). That is one of 48 networks that were annealed by switching bonds under a model of springs, with six H atoms on chosen sorts of site. The learned potential PET-MAD relaxed the lowest, and r²SCAN chose among eight for a low energy, a clean gap, a small field in the channel and a usual density. The cell was aged until 47 anneals and pushes with PET-MAD proposed nothing that r²SCAN put 0.01 eV lower. r²SCAN then relaxed its atoms and its period. A real interface has many local structures, and this is only one. The disorder of so small a cell leaves a built-in field of about 0.5 V/nm in the film, in HSE06, which shifts its levels with depth.", "method": "Plane-wave PAW DFT in our DFT code, with waves that fade out about a cutoff of 510 eV and end at 561, the one k-point (¼, ¼, ¼) and 0.01 eV of Gaussian smearing. A model of springs sketched routes for this step, with its possible partners and the sides from which they meet. PET-MAD and another learned potential followed those, and proposed 7 routes. The meta-GGA r²SCAN took a single point at each one's top, and relaxed the ends of each, with all atoms free in a fixed lattice. It ran a climbing-image nudged elastic band of five inner images on 3 of them, and the one with about the lowest top is given, with a preference for the named bonds and for low ends. The screened hybrid HSE06 then relaxed that route's ends and band again. The values in the double range-separated hybrid HISS and the long-range corrected hybrid LC-ωPBE are single points on HSE06's structures. The values in r²SCAN+rVV10 and the GGA RPBE are single points on r²SCAN's structures. The periodic images of each stage's fitted dipole are removed by this study's own model of layered dielectrics. Every functional's start, top and end were solved with a search for lower electronic states. This is one step at one site of one model, and another mechanism can be lower. The energies have no vibrations, tunnelling or temperature.", "known_errors": "Against 10 measured activation energies of H₂'s reaction with dangling bonds and of the H's loss, with zero-point terms, HSE06 was 0.35 eV off on average (16% of their size). That missed our marks, but beat predicting no change between like cases. The others' mean misses were: HISS 0.36 eV (17%), r²SCAN 0.39 eV (18%). At the Si and Ge of a channel, its barriers counted from H₂ in the gas were on average 0.33 eV too low (21%), and its energies to free an H atom 0.48 eV too high (18%). Some of the measured barriers count from H₂ dissolved in the oxide, which could move that first error by 0.1 eV (6%) either way. Those are all in Si, SiGe, SiC or SiO₂, and no other material's, passivant's or step's energy was checked. In 162 cases drawn at random, a wider search from another seed found a top over 0.1 eV lower in r²SCAN for 11, by up to 1.05 eV (65% of its barrier). In 124 cases, VASP's r²SCAN barrier on the same structures differed by 0.01 eV on average (0.9%). A site alone was relaxed once from the clean stack's structure, with no search for lower forms. ", "notes": ["In HSE06 and r²SCAN the step between the relaxed ends differs from its name, as Si97–Si102 also breaks.", "In HSE06 and r²SCAN the H that is given off ends bonded to Si102, and not as a free atom.", "In HSE06, HISS, r²SCAN, r²SCAN+rVV10 and RPBE the end has an electron in the stack's own bands, or on atoms further from the site. Its energy then may depend on this thin cell, so no barrier or reaction energy uses it.", "In LC-ωPBE the end has spin or a change of bonds elsewhere in the stack. Its energy then depends on this thin cell, so no barrier or reaction energy uses it."], "conventions": "The reaction energy is the end's less the start's. Each is this route's own local minimum, with the reactants or the products side by side, and their lowest form can lie well under it. Atoms keep their numbers in the clean stack, but for added ones and the site's own H, which follow those, and z runs across the layers. Each near atom is given in one periodic image, so a bond may cross the cell's edge. An IAO charge is an atom's charge in our DFT code's intrinsic atomic orbitals.", "bonds_in_HSE06": {"broken": ["Si97–Si102", "N209–H212"], "formed": ["Si102–N209", "Si102–H212"]}, "barrier_eV": {"HSE06": 1.75, "HISS": 1.87, "LC-ωPBE": 1.88, "r²SCAN": 1.67, "r²SCAN+rVV10": 1.68, "RPBE": 1.59}, "eV over the neutral dangling bond alone and NH₃ in the gas": {"start": {"HSE06": 0.21, "HISS": 0.12, "LC-ωPBE": 0.08, "r²SCAN": 0.0, "r²SCAN+rVV10": -0.25, "RPBE": 0.76}, "top": {"HSE06": 1.96, "HISS": 2.0, "LC-ωPBE": 1.96, "r²SCAN": 1.67, "r²SCAN+rVV10": 1.43, "RPBE": 2.36}}, "agreement_of_the_functionals": {"spread_of_the_barrier": "0.29 eV, or 17% of HSE06's barrier"}, "paths": {"HSE06": {"distance_along_it_angstrom": [0.0, 2.14, 2.71, 4.52, 6.06, 7.63, 9.27], "uncorrected_energy_eV": [0.0, 0.15, 0.07, 1.74, 0.58, -0.21, -0.37], "lengths_angstrom": {"Si97–Si102": [2.35, 2.31, 2.32, 2.32, 2.75, 3.17, 3.15], "Si102–N209": [3.02, 2.78, 2.89, 2.53, 2.3, 1.91, 1.88], "Si102–H212": [3.07, 2.79, 2.61, 1.59, 1.45, 1.46, 1.47], "N209–H212": [1.01, 1.01, 1.01, 1.6, 2.6, 2.6, 2.64]}}, "r²SCAN": {"distance_along_it_angstrom": [0.0, 1.83, 3.38, 4.75, 6.03, 7.6, 8.96], "uncorrected_energy_eV": [0.0, 0.09, 1.67, 0.58, 0.24, -0.26, -0.37], "lengths_angstrom": {"Si97–Si102": [2.35, 2.33, 2.32, 2.64, 3.11, 3.18, 3.16], "Si102–N209": [3.01, 2.87, 2.56, 2.57, 2.1, 1.91, 1.89], "Si102–H212": [3.04, 2.53, 1.59, 1.45, 1.45, 1.46, 1.47], "N209–H212": [1.01, 1.02, 1.6, 2.62, 2.53, 2.65, 2.65]}}}, "hydrogen's_vibrations_in_r²SCAN": {"moving_atoms_with_all_others_held": ["H212"], "harmonic_modes_per_cm": {"start": [989, 1170, 3434], "top": ["1047i", 720, 1739], "end": [676, 764, 2253]}, "zero_point_energy_to_add_eV": {"barrier": {"H": -0.194, "D": -0.137}, "reverse_barrier": {"H": -0.077, "D": -0.054}, "reaction_energy": {"H": -0.118, "D": -0.083}}}, "rates": {"about": "Estimates as (kT/h) exp(−barrier/kT), with any zero-point term above, and with no entropy or tunnelling. They are for atoms that already lie as at that end, so the supply of a reactant isn't in them. A barrier under 0.15 eV has none, nor has a path with no top between its ends, or an end that is held or that lies over a dip. The isotope ratio is from the harmonic partition functions of the modes above. An error of 0.1 eV is a factor of 18 at 125 °C, and of 6 at 400 °C.", "forward at 125 °C": {"log10_per_second": {"HSE06": -6.8, "HISS": -8.3, "LC-ωPBE": -8.4, "r²SCAN": -5.8, "r²SCAN+rVV10": -5.9, "RPBE": -4.8}, "spread_in_decades": 3.6, "rate_over_that_with_D_for_every_moving_H": 5.2}, "forward at 400 °C": {"log10_per_second": {"HSE06": 1.5, "HISS": 0.6, "LC-ωPBE": 0.5, "r²SCAN": 2.1, "r²SCAN+rVV10": 2.0, "RPBE": 2.7}, "spread_in_decades": 2.2, "rate_over_that_with_D_for_every_moving_H": 2.7}}, "electrons_in_HSE06": {"gap of Si₀.₅Ge₀.₅, eV": 0.74, "start": {"iao_charges": {"N209": -0.72, "H210": 0.32, "H211": 0.33, "H212": 0.31, "Si102": -0.11}, "hirshfeld_spins": {"Si102": 0.56}}, "top": {"iao_charges": {"N209": -0.66, "H210": 0.31, "H211": 0.32, "H212": 0.04, "Si102": 0.03}, "hirshfeld_spins": {"N209": 0.48, "Si102": 0.19, "H212": 0.09}, "localised orbitals over the valence edge of Si₀.₅Ge₀.₅": [{"eV": 0.7, "spin": "down", "filling": 0.0, "largest_shares": {"N209": 0.29, "H212": 0.15, "Si102": 0.15, "Si94": 0.07}}]}, "end": {"iao_charges": {"N209": -0.82, "H210": 0.36, "H211": 0.34, "H212": -0.12, "Si102": 0.49}, "hirshfeld_spins": {"Si76": 0.03, "Ge75": 0.02, "Si89": 0.02, "Si83": 0.02}}}, "ends_in_HSE06": {"start": [{"atom": "N209", "bonds_angstrom": {"H212": 1.012, "H211": 1.012, "H210": 1.016, "Si97": 2.059}, "bond_angles_degrees": [103.9, 106.7, 108.2, 108.8, 109.9, 118.5]}, {"atom": "H210", "bonds_angstrom": {"N209": 1.016}}, {"atom": "H211", "bonds_angstrom": {"N209": 1.012}}, {"atom": "H212", "bonds_angstrom": {"N209": 1.012}}, {"atom": "Si102", "bonds_angstrom": {"Si94": 2.303, "Si97": 2.347, "Ge91": 2.349}, "bond_angles_degrees": [105.3, 113.0, 116.2]}], "end": [{"atom": "N209", "bonds_angstrom": {"H210": 1.022, "H211": 1.022, "Si97": 1.835, "Si102": 1.881}, "bond_angles_degrees": [104.9, 107.5, 108.0, 109.7, 110.0, 116.1]}, {"atom": "H210", "bonds_angstrom": {"N209": 1.022}}, {"atom": "H211", "bonds_angstrom": {"N209": 1.022}}, {"atom": "H212", "bonds_angstrom": {"Si102": 1.472}}, {"atom": "Si102", "bonds_angstrom": {"H212": 1.472, "N209": 1.881, "Si94": 2.303, "Ge91": 2.319}, "bond_angles_degrees": [103.4, 104.1, 104.2, 106.4, 111.2, 125.2]}]}, "near_atoms_in_HSE06_angstrom": {"start": {"H212": [2.36, 0.44, 0.35], "Si102": [-0.03, -0.5, -1.33], "N209": [2.06, -0.39, 0.84], "H211": [1.33, -0.13, 1.49], "H210": [2.88, -0.68, 1.36], "O191": [-0.41, 2.1, 0.9], "O152": [-2.49, 0.2, 0.89], "Si97": [1.67, -1.9, -0.52], "Si125": [-2.0, 1.75, 1.11], "Ge91": [1.07, 1.21, -2.5], "O197": [1.2, -2.86, 0.72], "Si94": [-1.67, -1.53, -2.58], "O190": [1.96, 2.96, 0.12], "Si131": [0.59, 3.39, 0.87], "O108": [3.27, -1.59, -0.89], "Si99": [2.68, 2.41, -1.24], "O177": [1.45, -1.85, 3.12], "Si123": [-3.76, -0.82, 0.82], "Si138": [0.87, -3.08, 2.27], "O171": [-3.28, -2.22, 0.18], "O107": [1.7, -3.1, -1.7], "O173": [-0.74, -3.2, 2.55], "O208": [3.89, 1.41, -0.72], "Si101": [-2.72, -3.04, -1.12], "O166": [2.41, 0.53, 3.7], "Ge103": [-3.08, 2.95, -0.75], "O144": [-1.64, -4.17, -0.6], "Si124": [2.66, -1.09, 3.86], "Si85": [-3.01, -0.04, -3.81], "O203": [-5.03, -0.22, 0.05], "Ge95": [-4.21, 1.53, -2.44], "Si98": [5.08, 0.39, -1.26], "O157": [4.06, -1.4, 3.08], "Si127": [-5.31, -1.93, 3.24]}, "top, those over 0.1 Å from the start": {"H212": [0.0, 0.0, 0.0], "Si102": [0.03, -0.6, -1.47], "N209": [1.41, -0.39, 0.65], "H211": [1.03, -0.42, 1.59], "H210": [1.93, 0.47, 0.54], "Si97": [1.66, -1.99, -0.59], "O197": [1.16, -2.96, 0.64], "O108": [3.22, -1.49, -0.82], "O177": [1.49, -1.84, 2.99], "O107": [1.92, -3.23, -1.72], "O166": [2.43, 0.56, 3.56], "Si124": [2.68, -1.06, 3.75]}, "end, those over 0.1 Å from the start": {"H212": [-1.31, 0.85, -0.98], "Si102": [-0.36, -0.09, -1.6], "N209": [0.49, -0.88, -0.12], "H211": [-0.24, -1.24, 0.5], "H210": [0.95, -0.14, 0.41], "O191": [-0.39, 2.17, 1.01], "O152": [-2.39, 0.21, 1.02], "Si97": [1.69, -2.22, -0.51], "Ge91": [1.22, 1.28, -2.6], "O197": [1.43, -3.23, 0.7], "Si94": [-1.7, -1.6, -2.7], "O108": [3.13, -1.58, -0.76], "Si99": [2.73, 2.41, -1.14], "O177": [1.6, -1.67, 2.71], "Si123": [-3.67, -0.8, 0.88], "Si138": [1.04, -3.11, 2.27], "O171": [-3.16, -2.16, 0.17], "O107": [1.35, -2.88, -1.89], "O173": [-0.57, -3.15, 2.52], "O208": [3.93, 1.42, -0.6], "O166": [2.51, 0.69, 3.43], "Si124": [2.71, -0.92, 3.62], "O203": [-4.95, -0.18, 0.14], "Si98": [5.11, 0.4, -1.15], "O157": [4.17, -1.32, 3.04]}}, "other_routes_in_r²SCAN": ["Its start relaxed to quite another structure and its end relaxed to quite another structure.", "Its top lies 0.00 eV over the given one's, and in it Si142–N209 also breaks and Si97–N209 also forms.", "Its top lies 0.05 eV over the given one's, and in it Si102–N209 doesn't change as named."], "run_times": ["r²SCAN relaxation in our DFT code (208 atoms): 57 s on 16 vCPUs (AMD EPYC).", "r²SCAN single point with a search for lower states in our DFT code, 5 runs (207 to 211 atoms): 113 to 377 s each on 16 vCPUs (AMD EPYC, Intel Xeon).", "sketches of the reaction's routes from a model of springs: 5 s on 2 vCPUs (AMD EPYC).", "searches for saddles and their ends with a learned potential, and not DFT (211 atoms): 114 s on one shared H100.", "r²SCAN single point in our DFT code, 7 runs (211 atoms): 106 to 239 s each on 16 vCPUs (AMD EPYC, AMD EPYC 9755, Intel Xeon, Intel Xeon Platinum 8124M, Intel Xeon Platinum 8259CL).", "r²SCAN relaxation of a reaction's end in our DFT code, 15 runs (207 to 211 atoms): 119 to 1,091 s each on 16 vCPUs (AMD EPYC, AMD EPYC 9755, Intel Xeon, Intel Xeon 6975P-C).", "search of the reaction's routes with the learned potential PET-MAD (211 atoms): 939 s on 16 vCPUs (AMD EPYC).", "r²SCAN elastic band in our DFT code, 3 runs (211 atoms): 1,387 to 4,467 s each on 32 vCPUs (AMD EPYC, Intel Xeon).", "HSE06 relaxation in our DFT code (208 atoms): 292 s on 16 vCPUs (AMD EPYC).", "HSE06 single point with a search for lower states in our DFT code, 2 runs (207 to 208 atoms): 31 to 32 s each on one H200.", "HSE06 relaxation of a reaction's end in our DFT code, 2 runs (211 atoms): 640 to 3,038 s each on 16 vCPUs (AMD EPYC, Intel Xeon).", "HSE06 elastic band in our DFT code (211 atoms): 264 s on one H100.", "HSE06 single point with a search for lower states in our DFT code, 3 runs (211 atoms): 36 to 41 s each on one H100.", "HSE06 relaxation of a reaction's end in our DFT code (207 atoms): 21 s on one H200.", "HISS single point with a search for lower states in our DFT code, 4 runs (208 to 211 atoms): 47 to 64 s each on one H100.", "HISS single point with a search for lower states in our DFT code (207 atoms): 46 s on one H200.", "RPBE single point with a search for lower states in our DFT code, 5 runs (207 to 211 atoms): 84 to 207 s each on 16 vCPUs (AMD EPYC, Intel Xeon, Intel Xeon 6975P-C).", "r²SCAN+rVV10 single point with a search for lower states in our DFT code, 5 runs (207 to 211 atoms): 103 to 320 s each on 16 vCPUs (AMD EPYC, Intel Xeon).", "LC-ωPBE single point with a search for lower states in our DFT code, 3 runs (211 atoms): 69 to 100 s each on one H100.", "LC-ωPBE single point with a search for lower states in our DFT code, 2 runs (207 to 208 atoms): 62 to 73 s each on one H200.", "r²SCAN displacements of hydrogen in our DFT code, 3 runs (211 atoms): 278 to 455 s each on 16 vCPUs (AMD EPYC, Intel Xeon)."]}